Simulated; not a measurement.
{"step": "CHCHCHCHCH* + O* → CHCHCCHCH* + OH*", "face": "Mo(110)", "about": "Part of a network of reactions for the thermal atomic layer deposition of Mo on itself. The slab was cut from the crystal at rev-vdW-DF2's lattice (a = 3.149 Å), and is 6.7 Å thick, with its lowest 50% of atoms held. In rev-vdW-DF2's tests of this slab with Cl, CO and an adatom, a finer k-mesh than the energies' moved an energy of adsorption by up to 0.03 eV (1.5%), a wider cell (where the site was the same) by 0.02 eV (0.8%), and more held layers by 0.02 eV (0.9%), where the percentages are of those energies' mean size. ", "method": "Plane-wave PAW DFT in our DFT code. rev-vdW-DF2 made the structures and vibrations, from starts that learned potentials proposed, and r²SCAN+rVV10, optB88-vdW and RPBE are single points on those structures. optB88-vdW is close kin to rev-vdW-DF2, so their agreement shows little, and RPBE has no dispersion, so it binds large fragments too weakly. A star marks what is adsorbed. Each fragment is alone in its cell on a clean face, where a film that grows is crowded and rough. Energies are electronic, with no zero-point energy unless they say so. The slab is Mo64, with its lowest 32 atoms held, in a cell of 1.12 nm² by 22.5 Å, with a dipole correction. Its k-mesh is 2×2 shifted for structures and 3×3 for energies, which are extrapolated from a Gaussian smearing of 0.2 eV. Each energy had a search for lower electronic states. rev-vdW-DF2's also tested for a magnet, and the other methods have spin only where it found one. Wavenumbers are with the slab held still, so by the reduced mass the stretch of a bond to one of its atoms is too low, by up to about half where that atom is much the lighter. Reactants and products are each at their lowest found, and apart, from runs that aren't among those timed here. Atoms count as bonded within 1.22 times the sum of their covalent radii plus 0.1 Å, and hollows of different stacking aren't told apart.", "search": "The learned potential PET-MAD began 18 scans and 40 guesses with the bonds half made, and refined the lowest, which it also tried at 24 other places. Another learned potential climbed from 32 copies of the lowest tops. DFT tried 1 of the lowest paths, and a lower one may exist. Moves between sites and conformers are taken to be faster than the step. One calculator jumped between all these structures, which is the likely cause of any warning on its trajectory's energy.", "known_errors": ["Against 15 barriers of small molecules on Ru, Rh, Ir and NiAl, derived from measurements (three are those of functionals that match molecular beams, one of them RPBE), the mean absolute error was 0.41 eV (46% of the mean size) in rev-vdW-DF2, 0.50 (55%) in r²SCAN+rVV10, 0.35 (39%) in optB88-vdW and 0.16 (18%) in RPBE. On average rev-vdW-DF2 put the 7 from the gas 0.56 eV (77%) too low, the 5 splittings on the surface 0.29 eV (31%) too low and the 3 recombinations 0.28 eV (22%) too high. In rev-vdW-DF2, 29 differences between them of over 0.2 eV (0.87 on average) were 58% off, and 86% had the right sign. So rev-vdW-DF2 missed our pass mark (0.2 eV and 25%, with differences under 50% off and 85% right in sign). RPBE met it. Trends between faces are barely tested. No measured case had a halogen, a precursor or a large ligand, or was on Mo or a silicide.", "A random 162 steps were searched again on PET-MAD alone, about three times as hard and from another seed. In rev-vdW-DF2 its top was over 0.1 eV lower (about 14% of a typical barrier) in 24, and that much higher in 11. Only 10 of the lower ones were converged saddles that lead to the products, and those were at most 0.5 eV lower.", "As a test of the program alone, VASP made r²SCAN+rVV10 single points on the same structures for 1099 steps of smaller fragments without spin. Its barriers differed from our DFT code's by a mean 0.004 eV (0.6% of their mean size), and by at most 0.03."], "outcome": "The top is a saddle that was converged on DFT's forces, with a negative curvature along its mode. DFT relaxations from its two sides gave the structures before and after it. Those could stop at 0.05 eV/Å, so either may be a shelf and no true minimum.", "top_above_the_reactants_eV": {"rev-vdW-DF2": 1.4, "r²SCAN+rVV10": 1.42, "optB88-vdW": 1.5, "RPBE": 1.51, "range": "0.11 eV, 8% of their mean size (0.10 eV without RPBE)"}, "reaction_energy_eV": {"rev-vdW-DF2": 0.68, "r²SCAN+rVV10": 0.64, "optB88-vdW": 0.7, "RPBE": 0.73, "range": "0.09 eV, 13% of their mean size (0.06 eV without RPBE)", "signs": "agree"}, "rates": {"about": "By transition-state theory, at kT/h over the highest in free energy of the top and the two sides, with no tunnelling, diffusion or count of equivalent paths. Where two fragments meet, a constant is per site, and is to be multiplied by both coverages. The adsorbate's atoms vibrate harmonically on a rigid slab, with imaginary modes and those under 50 cm⁻¹ raised to that, which understates the entropy of what is loosely bound.", "°C": [200, 300, 400], "forward": {"rev-vdW-DF2_zero_point_change_to_the_top_eV": -0.17, "rev-vdW-DF2_prefactor_over_the_top_at_300_°C_per_s": "6.7e+12", "log10_rate_constant_per_s": {"rev-vdW-DF2": [-0.4, 2.0, 3.6], "r²SCAN+rVV10": [-0.6, 1.8, 3.5], "optB88-vdW": [-1.4, 1.1, 2.9], "RPBE": [-1.5, 1.0, 2.8], "range": [1.1, 1.0, 0.8], "range_without_RPBE": [1.0, 0.9, 0.7]}}, "backward": {"rev-vdW-DF2_zero_point_change_to_the_top_eV": -0.12, "rev-vdW-DF2_prefactor_over_the_top_at_300_°C_per_s": "2.7e+12", "log10_rate_constant_per_s": {"rev-vdW-DF2": [6.0, 7.1, 7.9], "r²SCAN+rVV10": [5.4, 6.6, 7.5], "optB88-vdW": [5.1, 6.4, 7.3], "RPBE": [5.4, 6.6, 7.5], "range": [0.9, 0.7, 0.6], "range_without_RPBE": [0.9, 0.7, 0.6]}}}, "in_rev-vdW-DF2": {"apart": {"CHCHCHCHCH*": "C to 3 Mo (×2); H to 1 Mo (×2); C to 1 Mo (×3)", "O*": "O to 3 Mo", "CHCHCCHCH*": "C to 3 Mo (×3); C to 1 Mo (×2)", "OH*": "O to 3 Mo"}, "along_the_path": {"before": {"eV_against_the_top_on_the_structures_mesh": -0.82, "parting_C5–H6_Å": 1.14, "forming_H6–O11_Å": 2.14, "bonded": "C to 3 Mo (×3); H to 1 Mo (×2); C to 1 Mo (×2); O to 3 Mo"}, "top": {"eV_against_the_top_on_the_structures_mesh": 0.0, "parting_C5–H6_Å": 1.5, "forming_H6–O11_Å": 1.25, "bonded": "C to 3 Mo (×3); C to 1 Mo (×2); H to 1 Mo; O to 3 Mo"}, "after": {"eV_against_the_top_on_the_structures_mesh": -0.61, "parting_C5–H6_Å": 2.74, "forming_H6–O11_Å": 0.98, "bonded": "C to 3 Mo (×3); C to 1 Mo (×2); O to 3 Mo"}}, "at_the_top": {"bonds_to_the_slab_Å": {"C1–Mo(s)": [2.16, 2.28, 2.38], "C3–Mo(s)": [2.24], "C5–Mo(s)": [2.26, 2.41, 2.56], "H6–Mo(s)": [1.97], "C7–Mo(s)": [2.28], "C9–Mo(s)": [2.17, 2.21, 2.48], "O11–Mo(s)": [2.1, 2.15, 2.16]}, "own_bonds_Å": {"C1–C3": 1.45, "C3–C5": 1.45, "C5–C7": 1.47, "C7–C9": 1.45, "H6–O11": 1.25}, "bader_charge_e": -2.64, "bader_charges_e": {"C1": -0.62, "C3": -0.14, "C5": -0.5, "C7": -0.15, "C9": -0.59, "O11": -1.09}, "work_function_eV": {"clean": 4.84, "with_it": 4.47}, "d_band_centre_of_the_bonded_atoms_when_clean_eV": -0.21, "largest_move_of_a_slab_atom_Å": 0.21, "wavenumbers_cm-1": "1425i 190 256 304 321 361 369 394 401 432 439 476 506 524 586 670 680 785 810 937 1013 1062 1111 1115 1145 1160 1289 1306 1457 2622 2743 2990 2993", "structure_Å": "C1 0.00 0.00 1.60; H2 -0.88 0.48 2.12; C3 1.24 0.45 2.20; H4 1.23 1.20 2.99; C5 2.52 -0.08 1.74; H6 2.92 -1.52 1.86; C7 3.80 0.46 2.19; H8 3.80 1.16 3.04; C9 5.06 0.02 1.63; H10 5.95 0.39 2.21; O11 3.57 -2.49 1.41; Mo(s) -0.42 -1.51 0.11; Mo(s) -1.46 1.08 0.06; Mo(s) 1.27 1.08 0.05; Mo(s) 2.25 -1.51 0.01; Mo(s) 3.99 1.11 0.02; Mo(s) 5.08 -1.58 0.17; Mo(s) 6.74 0.98 0.07; Mo(s) 3.20 -4.08 0.09"}}, "run_times": ["a search for a fragment's poses with the learned potential PET-MAD (74 atoms): 337 s on 16 vCPUs (AMD EPYC).", "a search for a step's saddles with the learned potential PET-MAD (75 atoms): 1,403 s on 16 vCPUs (AMD EPYC).", "rev-vdW-DF2 search for a saddle and its ends in our DFT code, with the learned potential PET-MAD choosing the steps (75 atoms): 424 s on 16 vCPUs (AMD EPYC).", "rev-vdW-DF2 relaxation of a slab in our DFT code (64 atoms): 29 s on 16 vCPUs (AMD EPYC).", "rev-vdW-DF2 single point on a slab in our DFT code, with a search for lower electronic states, 3 runs (64 to 75 atoms): 19 to 484 s each on 16 vCPUs (AMD EPYC).", "r²SCAN+rVV10 single point on a slab in our DFT code, with a search for lower electronic states, 2 runs (64 to 75 atoms): 123 to 181 s each on 16 vCPUs (AMD EPYC).", "optB88-vdW single point on a slab in our DFT code, with a search for lower electronic states, 2 runs (64 to 75 atoms): 37 to 60 s each on 16 vCPUs (AMD EPYC).", "RPBE single point on a slab in our DFT code, with a search for lower electronic states, 2 runs (64 to 75 atoms): 32 to 49 s each on 16 vCPUs (AMD EPYC).", "searches for saddles and their ends with a learned potential, and not DFT (75 atoms): 12 s on one shared H100.", "rev-vdW-DF2 force constants of an adsorbate by finite differences in our DFT code, 2 runs (75 atoms): 461 to 563 s each on 16 vCPUs (AMD EPYC)."]}